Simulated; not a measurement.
{"formula": "NaCuPaSe3", "space_group": "Cmcm", "property": "effective masses", "method": {"name": "r²SCAN without spin–orbit coupling or phonons, as the bare bands' conductivity masses, averaged over each edge's carriers at 300 K", "program": "The DFT code and BoltzTraP2 26.3.1"}, "notes": ["A carrier's mass is the harmonic mean over directions.", "The distance to the next band is the least at one k-point, among the states within 0.1 eV of the edge.", "The masses are averaged over magnetic domains.", "The moments are held in their order, which a real crystal may have lost at 300 K. Another order, even of nearly the same energy, can halve or double a heavy mass.", "Values are capped at 50 mₑ. A heavier mass is only rough, and the interpolation's noise can make it far too light.", "In reality an actinide's 5f bands are much changed by spin–orbit coupling and by correlation, which are left out, so the figures for any edge that is made of them are only a rough guide.", "The remaining notes are on the crystal's structure and ground state.", "Few compounds of Pa have been made, so a missing competing phase is likelier than usual.", "A partly filled 5f shell has several states in r²SCAN, and a calculation can end in one that is up to 0.1 eV per atom above the lowest, with another gap and another ranking of the magnetic orders.", "r²SCAN puts the filled 5f levels of protactinium too high and the empty ones too low, so the real gap may be much wider than r²SCAN's.", "With spin–orbit coupling a gap in r²SCAN is usually too narrow, so it needn't be nearer the real one than the gap without.", "r²SCAN can choose the wrong magnetic order, or give one to a crystal that really has none."], "caution": "Some of these results are doubtful; see the notes after them.", "structure": {"cell": {"a": 4.101, "b": 13.461, "c": 10.784}, "sites": [["Na", "4c", 0, 0.2463, 0.25], ["Cu", "4c", 0, 0.5258, 0.25], ["Pa", "4a", 0, 0, 0], ["Se", "4c", 0, 0.9198, 0.25], ["Se", "8f", 0, 0.3633, 0.5726]], "relaxed_in": "r²SCAN", "starting_structure": "a calculated one from the Open Quantum Materials Database"}, "values": {"electron_mass_mₑ": 5.2, "electron_masses_by_direction_mₑ": {"along a": 2.6, "along b": 9.7, "along c": 13}, "electron_density_of_states_mass_mₑ": 8.2, "effective_density_of_conduction_states_at_300_K_per_cm3": 5.8e+20, "distance_to_the_next_conduction_band_of_its_spin_eV": 0.0, "hole_mass_mₑ": "over 50", "hole_masses_by_direction_mₑ": {"along a": 33, "along c": "over 50", "along b": "over 50"}, "hole_density_of_states_mass_mₑ": 24, "effective_density_of_valence_states_at_300_K_per_cm3": 3e+21, "distance_to_the_next_valence_band_of_its_spin_eV": 0.0}, "ground_state": {"method": "r²SCAN", "program": "dft", "energy_above_hull_meV_per_atom": 0, "magnetic_order": "antiferromagnetic"}, "notes_on_the_results": {"notes": ["Holes: 33.4 mₑ along a, 100 along c and 150 along b, with a harmonic mean of 65. Their density-of-states mass, with all bands and valleys, is 24.1 mₑ. At the edge's own wavevector, the next band of its spin lies 0.01 eV lower. Among the states within 0.1 eV of the edge, that vertical distance falls to zero.", "The gap of these bands, 0.74 eV, is well under HSE06's, 2.08, so their edges may be other states than the real ones, or have other shapes.", "The magnetic cell is twice as large as the crystal's primitive cell. That folds the bands, so the next band can be the same one, brought from another wavevector.", "The remaining notes are on the crystal's structure and ground state.", "The ground state's moments on protactinium are the spins alone, without the orbital moments that spin–orbit coupling brings. The real moments on protactinium, and their order, may be quite different, or they may vanish.", "The ground state's band edges weren't searched for again with spin–orbit coupling, so its gap with that may be too wide."], "on_the_method": {"known_error": "We have no test on magnets or on bands as narrow as its electrons' and holes', whose masses depend strongly on the functional, and whose real carriers often hop as small polarons."}}, "run_times": {"this_property": ["r²SCAN single point with band energies, 6 runs (24 atoms, 72 k-points, spin-polarised): from 92 s (bands at 2 k-points) to 7.5 min (bands at 221 k-points) on 16 vCPUs (Intel Xeon), summing to 24 min.", "BoltzTraP2, band interpolation and Boltzmann transport (24 atoms, 22 bands, 472 irreducible k-points): 5 s on 4 vCPUs (AMD EPYC).", "Together these used 6.4 vCPU-hours."]}}